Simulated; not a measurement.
{"formula": "La2AgAlS5", "space_group": "Cmc2_1", "property": "Raman spectrum", "method": {"name": "harmonic modes at Γ, from force constants, Born charges and Raman tensors by perturbation theory in r²SCAN, with Placzek's formula for a powder's areas at 532 nm and 300 K, off resonance", "program": "The DFT code, with our own scripts for the modes, their symmetries and their areas", "known_error": "In our tests on 40 insulators, half of 110 measured Raman lines were met within 1.4%, and nine in ten within 7%; the line of largest area was the one that is measured strongest in 8 of 10 crystals (whose spectra we took from memory), and no efficiency was set against a measured one."}, "notes": ["Strongest means of largest area. Widths aren't calculated, and a narrow line may stand taller.", "Only a few kinds of bond are examined in naming a mode's motion, so it may also stretch others.", "Polar modes are given at their transverse frequencies, with only the Raman area that is scattered within about 15 cm⁻¹ of those. Their longitudinal and oblique waves scatter at other frequencies, and are left out of the lines, the total and the shares.", "Stability away from Γ wasn't calculated.", "The remaining notes are on the crystal's structure and ground state.", "r²SCAN puts Cu's and Ag's filled d levels too high, so such a compound's gap is typically 0.6 to 1.1 eV too narrow, and can close."], "caution": "Some of these results are doubtful; see the notes after them.", "structure": {"cell": {"a": 3.964, "b": 17.473, "c": 11.483}, "sites": [["Ag", "4a", 0, 0.2247, 0], ["La", "4a", 0, 0.1217, 0.3403], ["La", "4a", 0, 0.1279, 0.7221], ["Al", "4a", 0, 0.4332, 0.5742], ["S", "4a", 0, 0.0417, 0.9756], ["S", "4a", 0, 0.293, 0.3481], ["S", "4a", 0, 0.3189, 0.6644], ["S", "4a", 0, 0.3673, 0.0259], ["S", "4a", 0, 0.4975, 0.7458]], "relaxed_in": "r²SCAN", "starting_structure": "a calculated one from the Alexandria database"}, "values": {"lines_allowed_by_symmetry": 51, "strongest_line_cm-1": 270, "strongest_line_percent_of_area": 15, "strongest_line_efficiency_1e-9_per_cm_per_sr": 320, "total_efficiency_1e-9_per_cm_per_sr": 2100, "lines": [{"frequency_cm-1": 40, "symmetry": "B2", "area_percent_of_strongest": null, "kinetic_energy_and_motion": "Ag 74%, La 20%"}, {"frequency_cm-1": 42, "symmetry": "A1", "area_percent_of_strongest": null, "kinetic_energy_and_motion": "La 70%"}, {"frequency_cm-1": 46, "symmetry": "A2", "area_percent_of_strongest": null, "kinetic_energy_and_motion": "Ag 80%"}, {"frequency_cm-1": 53, "symmetry": "A1", "area_percent_of_strongest": 7, "kinetic_energy_and_motion": "Ag 69%, S 20%"}, {"frequency_cm-1": 57, "symmetry": "B1", "area_percent_of_strongest": 3, "kinetic_energy_and_motion": "Ag 76%, La 16%"}, {"frequency_cm-1": 62, "symmetry": "A1", "area_percent_of_strongest": 12, "kinetic_energy_and_motion": "Ag 63%, La 23%"}, {"frequency_cm-1": 68, "symmetry": "A2", "area_percent_of_strongest": "<1", "kinetic_energy_and_motion": "La 81%, S 17%"}, {"frequency_cm-1": 71, "symmetry": "B2", "area_percent_of_strongest": 4, "kinetic_energy_and_motion": "La 52%, Ag 39%"}, {"frequency_cm-1": 78, "symmetry": "B2", "area_percent_of_strongest": "<1", "kinetic_energy_and_motion": "La 50%, Ag 38%"}, {"frequency_cm-1": 80, "symmetry": "A2", "area_percent_of_strongest": 2, "kinetic_energy_and_motion": "La 77%, Ag 17%"}, {"frequency_cm-1": 85, "symmetry": "B1", "area_percent_of_strongest": 9, "kinetic_energy_and_motion": "La 90%"}, {"frequency_cm-1": 97, "symmetry": "B2", "area_percent_of_strongest": 3, "kinetic_energy_and_motion": "S 54%, La 21%, Al 18%"}, {"frequency_cm-1": 99, "symmetry": "A1", "area_percent_of_strongest": 13, "kinetic_energy_and_motion": "S 41%, Al 25%, La 20%"}, {"frequency_cm-1": 108, "symmetry": "A1", "area_percent_of_strongest": 7, "kinetic_energy_and_motion": "La 61%, S 31%"}, {"frequency_cm-1": 110, "symmetry": "B2", "area_percent_of_strongest": 2, "kinetic_energy_and_motion": "La 84%"}, {"frequency_cm-1": 114, "symmetry": "A1", "area_percent_of_strongest": 5, "kinetic_energy_and_motion": "La 62%, S 25%"}, {"frequency_cm-1": 120, "symmetry": "B1", "area_percent_of_strongest": 1, "kinetic_energy_and_motion": "S 44%, Al 30%, La 26%"}, {"frequency_cm-1": 123, "symmetry": "B2", "area_percent_of_strongest": 9, "kinetic_energy_and_motion": "La 64%, S 22%"}, {"frequency_cm-1": 124, "symmetry": "A2", "area_percent_of_strongest": 11, "kinetic_energy_and_motion": "S 68%, Al 24%"}, {"frequency_cm-1": 137, "symmetry": "A1", "area_percent_of_strongest": 14, "kinetic_energy_and_motion": "La 73%, S 20%"}, {"frequency_cm-1": 142, "symmetry": "B1", "area_percent_of_strongest": 3, "kinetic_energy_and_motion": "S 93%"}, {"frequency_cm-1": 149, "symmetry": "A2", "area_percent_of_strongest": 22, "kinetic_energy_and_motion": "S 78%, Al 20%"}, {"frequency_cm-1": 151, "symmetry": "B2", "area_percent_of_strongest": 4, "kinetic_energy_and_motion": "S 69%, Al 20%"}, {"frequency_cm-1": 152, "symmetry": "A1", "area_percent_of_strongest": 40, "kinetic_energy_and_motion": "S 92%"}, {"frequency_cm-1": 170, "symmetry": "B2", "area_percent_of_strongest": 2, "kinetic_energy_and_motion": "S 67%, Al 18%"}, {"frequency_cm-1": 177, "symmetry": "A1", "area_percent_of_strongest": 19, "kinetic_energy_and_motion": "S 86%"}, {"frequency_cm-1": 183, "symmetry": "A2", "area_percent_of_strongest": 6, "kinetic_energy_and_motion": "S 90%"}, {"frequency_cm-1": 183, "symmetry": "B2", "area_percent_of_strongest": 6, "kinetic_energy_and_motion": "S 90%"}, {"frequency_cm-1": 189, "symmetry": "B1", "area_percent_of_strongest": 10, "kinetic_energy_and_motion": "S 96%"}, {"frequency_cm-1": 193, "symmetry": "A2", "area_percent_of_strongest": 10, "kinetic_energy_and_motion": "S 92%"}, {"frequency_cm-1": 194, "symmetry": "B1", "area_percent_of_strongest": 18, "kinetic_energy_and_motion": "S 83%"}, {"frequency_cm-1": 205, "symmetry": "A1", "area_percent_of_strongest": 36, "kinetic_energy_and_motion": "S 87%"}, {"frequency_cm-1": 208, "symmetry": "B2", "area_percent_of_strongest": 10, "kinetic_energy_and_motion": "S 88%"}, {"frequency_cm-1": 219, "symmetry": "A1", "area_percent_of_strongest": 25, "kinetic_energy_and_motion": "S 87%"}, {"frequency_cm-1": 224, "symmetry": "B1", "area_percent_of_strongest": 5, "kinetic_energy_and_motion": "S 93%"}, {"frequency_cm-1": 225, "symmetry": "A2", "area_percent_of_strongest": 5, "kinetic_energy_and_motion": "S 92%"}, {"frequency_cm-1": 228, "symmetry": "B2", "area_percent_of_strongest": "<1", "kinetic_energy_and_motion": "S 91%"}, {"frequency_cm-1": 236, "symmetry": "A1", "area_percent_of_strongest": 21, "kinetic_energy_and_motion": "S 93%"}, {"frequency_cm-1": 250, "symmetry": "B2", "area_percent_of_strongest": 10, "kinetic_energy_and_motion": "S 97%"}, {"frequency_cm-1": 270, "symmetry": "A1", "area_percent_of_strongest": 100, "kinetic_energy_and_motion": "S 96%"}, {"frequency_cm-1": 275, "symmetry": "B2", "area_percent_of_strongest": 44, "kinetic_energy_and_motion": "S 95%"}, {"frequency_cm-1": 294, "symmetry": "B2", "area_percent_of_strongest": 12, "kinetic_energy_and_motion": "S 90%"}, {"frequency_cm-1": 295, "symmetry": "A1", "area_percent_of_strongest": 30, "kinetic_energy_and_motion": "S 97%"}, {"frequency_cm-1": 321, "symmetry": "B2", "area_percent_of_strongest": 9, "kinetic_energy_and_motion": "S 93%"}, {"frequency_cm-1": 324, "symmetry": "A1", "area_percent_of_strongest": 58, "kinetic_energy_and_motion": "S 89%"}, {"frequency_cm-1": 378, "symmetry": "A2", "area_percent_of_strongest": 2, "kinetic_energy_and_motion": "S 50%, Al 50%; stretches Al–S"}, {"frequency_cm-1": 380, "symmetry": "B1", "area_percent_of_strongest": 4, "kinetic_energy_and_motion": "Al 51%, S 49%; stretches Al–S"}, {"frequency_cm-1": 402, "symmetry": "A1", "area_percent_of_strongest": 9, "kinetic_energy_and_motion": "Al 52%, S 47%; stretches Al–S"}, {"frequency_cm-1": 402, "symmetry": "B2", "area_percent_of_strongest": 7, "kinetic_energy_and_motion": "Al 52%, S 48%; stretches Al–S"}, {"frequency_cm-1": 450, "symmetry": "A1", "area_percent_of_strongest": 31, "kinetic_energy_and_motion": "Al 64%, S 36%; stretches Al–S"}, {"frequency_cm-1": 472, "symmetry": "B2", "area_percent_of_strongest": 1, "kinetic_energy_and_motion": "Al 62%, S 37%; stretches Al–S"}], "optical_modes_by_where_symmetry_allows_them": {"Raman": "9A2", "Raman and infrared": "17A1 + 8B1 + 17B2"}, "mean_electronic_permittivity": 6.97}, "ground_state": {"method": "r²SCAN", "program": "dft", "energy_above_hull_meV_per_atom": 48, "magnetic_order": "none"}, "notes_on_the_results": {"notes": ["Its lines under 50 cm⁻¹ aren't counted among the strongest, in the shares or in the efficiencies. They lie close to the laser's own line, and their areas go nearly as the inverse square of an unsure frequency. As calculated, and in percent of the strongest line above 50 cm⁻¹, those areas are 77 at 40, 2 at 42 and 86 at 46 cm⁻¹.", "In the vibration at 270 cm⁻¹, with the largest move of an atom taken as 0.1 Å, the first-order changes of length include 0.00 to +0.03 Å for Al–S (2.25 to 2.32 Å long, and changing most at 2.25), +0.05 to +0.07 Å for Ag–S (2.51 to 2.84 Å long, and changing most at 2.84) and −0.08 to +0.05 Å for La–S (2.82 to 3.28 Å long, and changing most at 3.01).", "For the three strongest lines above 50 cm⁻¹, the sites with at least 15% of the kinetic energy are: S3 (39%) and S2 (21%) in the A1 line at 270 cm⁻¹; S1 (31%), S3 (26%) and S5 (25%) in the A1 line at 324 cm⁻¹; S4 (74%) in the B2 line at 275 cm⁻¹. An element's sites are numbered in the structure's order.", "With a least direct gap of only 1.73 eV in r²SCAN, the Raman strengths are rough, and in our test a gap of 1.2 eV gave ZnO the wrong strongest line. They grow fast as a gap narrows, so any error in the gap shows in them, and a laser of 2.33 eV that is near the real gap, or above it, gives other strengths, by resonance."]}, "run_times": {"this_property": ["r²SCAN DFPT Γ-point phonons, permittivity and Born charges with their ground state (18 atoms, 40 k-points, further k-points of its own for the field's response): 72 s on 16 vCPUs (AMD EPYC).", "r²SCAN DFPT Raman tensors and χ⁽²⁾ with their ground state (18 atoms, 24 k-points, 162-point k-mesh for the density and further k-points of its own for the field's response): 7.0 min on 16 vCPUs (Intel Xeon).", "Together these used 2.2 vCPU-hours."]}}